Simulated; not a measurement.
{"formula": "NpAm2N4", "space_group": "Pbam", "property": "relaxed structure and formation energy", "method": {"name": "r²SCAN", "program": "dft", "known_error": "On compounds of Pa to Cm in our tests, with or without rVV10, it missed over 50 measured formation enthalpies by 0.07 to 0.08 eV per atom and 147 volumes by 2.2% on average."}, "notes": ["DFT took every step of the relaxation. No distortion of lower symmetry was looked for, except any that an order of spins or orbitals brings, so the crystal may be unstable against one.", "The values with spin–orbit coupling rest on a further run, with no atom moved and the spins started along c. All the others leave it out. With Pa to Cm we haven't tested the coupling's effect on the formation energy against measurement, and it can differ much between functionals and between programs.", "The hull is built from a list of measured and predicted phases of these elements, in the same method. Most of those were relaxed by a learned potential and then loosely by DFT, which in a few left the potential's cell as it was.", "In our tests the cohesive energies of Th to Cm missed by up to 1 eV per atom.", "The density takes Am's mass number as 243.", "A label such as N1 counts that element's sites, in the structure's order.", "Our list of phases has no other structure of this formula, so none was compared.", "Nearly all the compounds of Am from which the hull is built are copies of like elements' compounds, so a missing competing phase is likelier than usual.", "r²SCAN can give a metal moments that are too large, or that the real one lacks, and can choose the wrong order."], "caution": "Some of these results are doubtful; see the notes after them.", "structure": {"cell": {"a": 5.874, "b": 9.866, "c": 3.567}, "sites": [["Np", "2a", 0, 0, 0], ["Am", "4h", 0.0625, 0.3227, 0.5], ["N", "4g", 0.1387, 0.8109, 0], ["N", "4h", 0.23, 0.0418, 0.5]], "relaxed_in": "r²SCAN", "before_relaxation": {"source": "a guess, made by putting other elements into another crystal's structure, with its cell estimated from like compounds, by learned potentials and a fit to DFT's volumes", "space_group": "Pbam", "cell": {"a": 5.949, "b": 9.808, "c": 3.554}, "sites": [["Np", "2a", 0, 0, 0], ["Am", "4h", 0.068, 0.3223, 0.5], ["N", "4g", 0.1368, 0.8105, 0], ["N", "4h", 0.2236, 0.0472, 0.5]]}}, "values": {"formation_energy_eV_per_atom": -1.322, "energy_above_hull_meV_per_atom": 0, "cohesive_energy_eV_per_atom": 5.33, "band_gap_eV": 0.0, "states_at_fermi_level_per_eV_per_atom": 0.26, "unenhanced_sommerfeld_coefficient_mJ_per_K2_per_mol_of_atoms": 0.62, "density_g_per_cm3": 12.52, "volume_Å3_per_atom": 14.76, "magnetic_order": "antiferromagnetic", "kind_of_order_is_decided_in_this_method": false, "net_moment_μB_per_formula_unit": 0.0, "formation_energy_with_spin_orbit_eV_per_atom": -1.389, "band_gap_with_spin_orbit_eV": 0.0, "states_at_fermi_level_with_spin_orbit_per_eV_per_atom": 1.16, "dimensions_of_bonding": 3, "is_polar": false, "nearest_neighbours_Å": {"Np–N": 2.04, "Am–N": 2.37}, "neighbours": {"Np": "6 N (2 at 2.04 and 4 at 2.27 Å), 2 Np at 3.57 Å and 8 Am (4 at 3.58 and 4 at 3.67 Å) [NpN₆ octahedron, uneven bonds, angles 77 to 103°]", "Am": "7 N (6 at 2.37 to 2.51 and 1 at 2.94 Å), 5 Am (2 at 3.27, 2 at 3.57 and 1 at 3.58 Å) and 4 Np (2 at 3.58 and 2 at 3.67 Å)", "N1": "1 Np at 2.04 Å and 4 Am (2 at 2.50 and 2 at 2.51 Å)", "N2": "2 Np at 2.27 Å and 3 Am (1 at 2.37, 1 at 2.48 and 1 at 2.94 Å)"}, "lowest_mixture_of_other_formulas": [{"formula": "AmN", "space_group": "Fm-3m", "share_of_atoms": 0.571, "formation_energy_eV_per_atom": -1.298, "structure_is_by_analogy": true}, {"formula": "Np16N25", "space_group": "R3", "share_of_atoms": 0.366, "formation_energy_eV_per_atom": -1.52, "structure_is_by_analogy": true}, {"formula": "N2", "space_group": "Pa-3", "share_of_atoms": 0.062, "formation_energy_eV_per_atom": -0.016, "structure_is_from": "the Materials Project"}], "energy_above_that_mixture_meV_per_atom": -23}, "notes_on_the_results": {"notes": ["The states at the Fermi level are averaged over about 0.1 eV. Its bands overlap so little that this average may be what gives it most of them, so they and the Sommerfeld coefficient are only rough.", "Through its 6 N, Np shares edges with 2 Np and 8 Am, and corners with 4 Am. Through its 7 N, Am shares faces with 2 Am, edges with 4 Np and 3 Am, and corners with 2 Np and 6 Am.", "The formation energy is relative to α-Np, distorted double hcp Am (antiferromagnetic in r²SCAN, unlike the real metal) and N₂ molecules.", "The relaxed crystal is itself among the listed phases, one built by analogy with a form of Sm₂NpN₄.", "A partly filled 5f shell has several states in r²SCAN, and a calculation can end in one that is up to 0.1 eV per atom above the lowest, with another gap and another ranking of the magnetic orders. In our tests, r²SCAN's volumes for metals with moments on uranium, plutonium or americium ran from 6% too small to 15% too large. In our tests against measurement, r²SCAN bound trivalent americium too weakly, by about 0.8 eV for each Am atom, and tetravalent by 0.4. So it can make americium divalent where it really isn't.", "The moments on neptunium and americium are the spins alone, without the orbital moment, which opposes the spin and is usually as large or larger. The real moments on neptunium and americium, and their order, may be quite different, and in many such metals they vanish.", "Neptunium and americium have no stable isotopes, so this crystal is radioactive.", "The magnetic order is undecided, since the lowest states are too close to rank with confidence.", "Any gap is under 0.05 eV, as the valence and conduction bands touch or nearly do. DFT can miss strong correlation in the 5f bands of neptunium and americium, so the real states at the Fermi level may be quite different.", "With spin–orbit coupling it has no gap, as the valence and conduction bands overlap by at least 0.07 eV. Spin–orbit coupling's change in the states at the Fermi level is so large that it may come from a sharp peak in the density of states, and is then unreliable."]}, "run_times": {"relaxation_and_ground_state": ["r²SCAN single point (14 atoms, 48 k-points, spin-polarised): 54 s on 4 vCPUs (AMD EPYC).", "r²SCAN single point, 24 runs (spin-polarised): from 21 s (14 atoms, 210 k-points, light settings) to 11 min (28 atoms, 135 k-points, light settings) on 16 vCPUs, summing to 56 min.", "r²SCAN relaxation, 4 runs (spin-polarised): from 88 s (14 atoms, 180 k-points, 8 steps) to 16 min (14 atoms, 180 k-points, 9 steps) on 16 vCPUs, summing to 41 min.", "r²SCAN single point with band energies, 2 runs (28 atoms, 224 k-points, spin-polarised): 4.7 min (bands at 22 k-points) and 10 min (bands at 127 k-points) on 16 vCPUs (Intel Xeon).", "r²SCAN single point with density of states (28 atoms, 60 k-points, 480-point k-mesh for the density of states, spin-polarised): 2.6 min on 16 vCPUs (AMD EPYC).", "r²SCAN+SOC single point with density of states (28 atoms, 60 k-points, 480-point k-mesh for the density of states): 58 min on 16 vCPUs (Intel Xeon).", "r²SCAN+SOC single point with band energies (28 atoms, 60 k-points, bands at 12 k-points): 34 min on 16 vCPUs (Intel Xeon).", "Together these used 55 vCPU-hours."]}}